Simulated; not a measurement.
{"material": "amorphous Ge₂₆Se₆₅Te₉", "family": "selector and phase-change alloys", "design": {"base": "Se", "second": "Te", "second_percent": 9, "third": "Ge", "third_percent": 26, "fourth": null, "fourth_percent": 0}, "nominal_atomic_percent": {"Ge": 26.0, "Se": 65.0, "Te": 9.0}, "method": "One cell of this glass, which learned potentials quenched from the melt and DFT then relaxed. One cell's values scatter about the glass's. The melts were cooled under a load, which was chosen to bring six trial glasses near their measured densities. So fast a quench leaves more disorder than a real glass has, and the composition may really crystallise or unmix. VASP then calculated the cells in r²SCAN+rVV10 at one k-point, without spin. A cell counts as relaxed if no force is over 0.15 eV/Å. A learned potential proposes how the ions follow a strain or a field, and directions in which it slides are pinned. That can leave one cell's modulus a fifth too high. The moduli are Voigt's averages, an upper bound. Neighbours are counted within 0.4 Å of the sum of their covalent radii but not across four-membered rings, and their means are over the atoms. The mean bond length averages each kind of bond's median. The formation energy is from the elements' crystals and molecules, whose runs had their own cutoff and k-meshes, with no correction. The electrons' responses are plain r²SCAN's. The spectrum is of independent electrons on a finer mesh, with the empty bands raised by HSE06's shift. Tauc's line is fitted where α is 100,000 to 400,000 per cm. The index is at 1550 nm, from that spectrum alone. The index leaves out the defects' absorption, below the Tauc gap or under 0.25 eV in r²SCAN. A nearly gapless cell's index can be a fifth from the others'.", "check_against_measurements": {"summary": "Against measurements on chalcogenide films and glasses, this method's mean error, and its root-mean-square error in a change, were: density 3% low and 4% (32 cases, and 1 with no value); Young's modulus 14% low and 20% (32 cases); index 7% high and 11% (18 cases); dielectric constant κ 4% high and 24% (8 cases, and 2 with no value); Tauc gap 22% low and 29% (27 cases). Over amorphous materials of all sorts, they were 1% high and 2% for 50 bond lengths, and 1% high and 13% for 53 coordination numbers. Between like materials the Tauc gap did no better than predicting no change. There were too few cases to judge dielectric constant κ. No formation energy or thermal conductivity was compared.", "properties": {"density": {"bar": "met", "least_change_taken_as_resolved": "10%"}, "Young's modulus": {"bar": "missed, with an error in a change of 20%, against a bar of 13% and 44% for predicting no change", "least_change_taken_as_resolved": "22%"}, "refractive index": {"bar": "missed, with an error in a change of 11%, against a bar of 3.5% and 22% for predicting no change", "least_change_taken_as_resolved": "13%"}, "mean bond length": {"bar": "missed, with an error in a change of 2.7% among films, against a bar of 2% and 22% for predicting no change", "least_change_taken_as_resolved": "4%"}, "mean coordination number": {"bar": "missed, with an error in a change of 13% (15% among films), against a bar of 10% and 69% for predicting no change", "least_change_taken_as_resolved": "17%"}}, "failed": {"Tauc gap, between like materials": "an error in a change of 29%, against a bar of 9% and 24% for predicting no change"}}, "atoms_in_the_cell": {"Ge": 26, "Se": 65, "Te": 9}, "density_g_per_cm3": 4.339, "youngs_modulus_gpa": 13.211, "mean_coordination": 2.54, "mean_bond_length_angstrom": 2.407, "formation_energy_ev_per_atom": -0.143, "static_dielectric_constant": 9.575, "refractive_index": 2.629, "tauc_gap_ev": 1.348, "bulk_modulus_gpa": 10.835, "shear_modulus_gpa": 5.094, "electronic_dielectric_constant": 6.805, "hse06_gap_between_levels_at_gamma_ev": 1.231, "failures": [], "structure_from_the_learned_potential": {"cubic_cell_side_angstrom": 14.638, "positions_angstrom": {"Ge": [[11.816, 6.351, 8.375], [1.298, 4.671, 13.396], [13.872, 8.252, 7.141], [0.159, 8.956, 1.491], [6.501, 11.426, 3.258], [11.756, 9.556, 12.191], [0.823, 11.91, 3.755], [11.909, 1.845, 3.76], [6.364, 10.905, 10.981], [2.702, 7.419, 7.627], [6.05, 7.407, 10.692], [11.006, 1.866, 12.058], [13.806, 11.376, 13.519], [10.74, 3.027, 9.23], [1.142, 14.373, 6.429], [2.64, 6.492, 11.289], [4.813, 4.887, 5.728], [0.014, 5.85, 2.047], [10.071, 1.535, 0.779], [1.449, 10.946, 7.159], [9.632, 7.655, 10.996], [9.0, 10.146, 5.229], [3.604, 12.364, 1.353], [9.645, 2.114, 5.747], [3.33, 2.333, 6.567], [3.472, 2.589, 12.654]], "Se": [[6.458, 4.585, 4.032], [9.505, 6.559, 8.894], [1.556, 13.329, 2.01], [5.005, 9.572, 3.309], [0.147, 1.673, 7.358], [2.614, 4.185, 5.243], [12.025, 7.162, 6.149], [10.155, 11.457, 3.632], [13.422, 7.728, 9.413], [5.518, 3.054, 7.102], [12.777, 2.569, 13.495], [9.765, 0.308, 13.387], [10.615, 12.528, 7.172], [2.565, 10.99, 5.062], [13.766, 10.333, 3.124], [11.159, 3.595, 0.23], [0.618, 6.745, 12.542], [9.997, 10.279, 7.37], [8.573, 7.877, 4.667], [4.08, 8.282, 11.786], [7.758, 6.97, 12.302], [9.89, 3.823, 11.306], [8.064, 0.444, 5.204], [7.923, 2.063, 1.635], [11.428, 0.163, 2.161], [4.274, 12.001, 10.561], [6.962, 11.317, 5.563], [10.194, 3.501, 3.875], [13.774, 4.884, 4.058], [7.7, 12.798, 10.414], [6.561, 12.252, 14.151], [1.156, 2.658, 12.121], [1.044, 7.261, 5.978], [5.214, 13.346, 2.813], [2.698, 9.556, 8.653], [14.156, 2.621, 3.563], [11.587, 7.153, 12.24], [6.509, 3.689, 10.96], [1.071, 10.133, 14.299], [14.129, 13.482, 4.977], [2.125, 2.049, 8.589], [12.694, 4.159, 8.581], [3.732, 5.001, 13.01], [1.662, 13.0, 8.307], [2.162, 5.635, 9.149], [13.76, 10.584, 6.93], [9.878, 10.0, 10.837], [0.643, 3.885, 0.851], [3.174, 0.326, 5.329], [4.845, 2.041, 10.783], [3.71, 9.969, 1.391], [4.873, 7.113, 6.62], [6.724, 10.133, 13.182], [8.51, 11.226, 1.934], [6.736, 9.215, 9.308], [13.119, 7.303, 0.933], [11.756, 10.497, 14.375], [11.49, 0.876, 9.959], [4.065, 12.793, 13.701], [13.638, 10.647, 11.267], [1.799, 7.404, 2.266], [8.944, 3.302, 7.68], [14.068, 13.693, 13.722], [11.737, 1.028, 6.002], [5.889, 5.406, 9.4]], "Te": [[1.622, 13.538, 12.406], [9.346, 6.883, 0.688], [5.773, 13.168, 8.745], [10.585, 7.475, 3.155], [8.652, 14.152, 7.514], [6.87, 7.762, 1.393], [5.451, 5.478, 1.87], [6.651, 1.163, 14.188], [4.108, 1.856, 0.436]]}}, "structure_relaxed_by_dft": {"cubic_cell_side_angstrom": 14.622, "positions_angstrom": {"Ge": [[11.747, 6.352, 8.268], [1.265, 4.642, 13.429], [13.905, 8.269, 7.235], [0.2, 8.885, 1.494], [6.538, 11.479, 3.333], [11.79, 9.455, 12.215], [0.777, 11.865, 3.724], [11.893, 1.769, 3.717], [6.356, 10.916, 11.02], [2.775, 7.457, 7.661], [6.059, 7.412, 10.721], [10.944, 1.871, 11.989], [13.846, 11.301, 13.528], [10.643, 3.031, 9.134], [1.01, 14.377, 6.347], [2.665, 6.526, 11.373], [4.953, 4.939, 5.711], [0.043, 5.752, 2.084], [10.026, 1.526, 0.739], [1.547, 10.971, 7.127], [9.618, 7.607, 10.976], [9.076, 10.152, 5.221], [3.619, 12.352, 1.415], [9.555, 2.068, 5.671], [3.14, 2.507, 6.368], [3.451, 2.544, 12.659]], "Se": [[6.74, 4.741, 4.16], [9.452, 6.52, 8.862], [1.504, 13.273, 1.976], [5.08, 9.6, 3.413], [14.523, 1.608, 7.33], [2.8, 4.389, 4.909], [12.056, 7.305, 6.104], [10.199, 11.503, 3.657], [13.324, 7.644, 9.458], [5.328, 3.018, 7.116], [12.713, 2.582, 13.44], [9.684, 0.313, 13.325], [10.603, 12.541, 7.249], [2.573, 10.96, 4.988], [13.737, 10.248, 3.108], [11.072, 3.602, 0.16], [0.63, 6.755, 12.621], [10.013, 10.282, 7.407], [8.579, 7.901, 4.626], [4.12, 8.3, 11.878], [7.77, 6.86, 12.293], [9.855, 3.85, 11.228], [7.97, 0.357, 5.211], [7.9, 2.123, 1.594], [11.435, 0.128, 2.057], [4.261, 12.046, 10.595], [7.016, 11.297, 5.632], [10.196, 3.447, 3.801], [13.796, 4.792, 4.121], [7.667, 12.828, 10.441], [6.572, 12.153, 14.265], [1.124, 2.614, 12.151], [1.052, 7.174, 6.092], [5.168, 13.358, 2.927], [2.824, 9.62, 8.637], [14.155, 2.536, 3.602], [11.575, 7.043, 12.193], [6.442, 3.704, 10.983], [1.154, 10.087, 14.314], [13.992, 13.382, 4.945], [1.894, 2.295, 8.373], [12.573, 4.131, 8.351], [3.705, 4.957, 13.057], [1.797, 13.071, 8.194], [2.15, 5.732, 9.222], [13.829, 10.605, 7.065], [9.89, 9.953, 10.894], [0.621, 3.773, 0.881], [2.856, 0.552, 5.066], [4.803, 2.04, 10.774], [3.718, 9.95, 1.531], [4.958, 7.139, 6.691], [6.716, 10.071, 13.206], [8.512, 11.332, 1.964], [6.775, 9.199, 9.346], [13.161, 7.21, 0.923], [11.815, 10.362, 14.416], [11.397, 0.878, 9.875], [4.104, 12.756, 13.747], [13.701, 10.502, 11.285], [1.817, 7.326, 2.324], [8.824, 3.264, 7.598], [14.06, 13.647, 13.577], [11.617, 0.921, 5.942], [5.815, 5.417, 9.409]], "Te": [[1.656, 13.458, 12.323], [9.455, 7.241, 0.563], [5.744, 13.194, 8.754], [10.593, 7.39, 3.163], [8.611, 14.129, 7.536], [6.931, 7.801, 1.392], [5.726, 5.406, 1.908], [6.653, 1.132, 14.146], [4.092, 1.794, 0.431]]}}, "run_times": ["melt and quench on a learned NEP in LAMMPS, and an anneal on PET-MAD-S 1.6, 6 runs (100 atoms): 822 to 862 s each on 4 vCPUs (Intel Xeon).", "r²SCAN+rVV10 relaxation in VASP, 6 runs (100 atoms): 465 to 1,928 s each on 16 vCPUs (AMD EPYC).", "r²SCAN response to a field in VASP, 3 runs (100 atoms): 2,319 to 4,218 s each on 16 vCPUs (AMD EPYC).", "r²SCAN+rVV10 force constants in VASP, 3 runs (100 atoms): 504 to 1,099 s each on 16 vCPUs (AMD EPYC, Intel Xeon).", "r²SCAN+rVV10 elastic constants in VASP, 6 runs (100 atoms): 1,022 to 1,694 s each on 16 vCPUs (AMD EPYC, Intel Xeon).", "HSE06 levels in VASP, 4 runs (100 atoms): 189 to 341 s each on 16 vCPUs (AMD EPYC, Intel Xeon).", "r²SCAN optical spectrum in VASP, 4 runs (100 atoms): 625 to 763 s each on 16 vCPUs (AMD EPYC).", "r²SCAN response to a field in VASP, with no result: 6,565 s on 16 vCPUs (AMD EPYC)."]}